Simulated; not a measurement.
{"formula": "Hf2TaAg", "space_group": "P4/mmm", "property": "Bader charges", "method": {"name": "r²SCAN, with Bader's analysis of the density", "program": "our DFT code", "known_error": "In our tests on over 100 crystals, our DFT code's and VASP's mean charges of an element differed by 0.01 e in the median, and by about 0.3 e at most, in perchlorates, where our DFT code's match a calculation with all the electrons."}, "notes": ["A Bader charge is not an oxidation state: in a salt it's usually smaller, and in an alloy it also counts how the atoms share the space.", "Our own script averages the atoms' charges, and gives any maximum of the density on a bond between two like atoms of a non-metal or metalloid to those atoms.", "Electrons between the atoms, as in an electride, count as an atom's unless the density has a maximum there.", "The values leave out spin–orbit coupling."], "structure": {"cell": {"a": 3.151, "c": 8.021}, "sites": [["Hf", "2g", 0, 0, 0.2473], ["Ta", "1c", 0.5, 0.5, 0], ["Ag", "1d", 0.5, 0.5, 0.5]], "relaxed_in": "r²SCAN", "starting_structure": "a calculated one from the Alexandria database"}, "values": {"mean_charges_e": {"Hf": 0.92, "Ta": -0.73, "Ag": -1.11}, "mean_basin_volumes_Å3": {"Hf": 16.9, "Ta": 22.8, "Ag": 22.9}}, "ground_state": {"method": "r²SCAN", "program": "our DFT code", "energy_above_hull_meV_per_atom": 101, "magnetic_order": "none"}, "run_times": {"this_property": ["Our DFT code, r²SCAN single point with Bader charges (4 atoms, 2,700 k-points): 24 s on 4 vCPUs (AMD EPYC)."]}}